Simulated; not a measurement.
{"material": "amorphous Al₆₅La₃₅ oxide", "nominal_atomic_percent": {"Al": 26.0, "La": 14.0, "O": 60.0}, "how_its_cells_were_made": "The learned potential PET-MAD-S 1.6 cooled 6 melts of about 100 atoms (starting temperature 3300 to 3900 K) at 73 to 86 K/ps, with its pressure corrected to DFT's, to 45% of their starting temperature, and then to 300 K in a few ps. VASP, in r²SCAN+rVV10 without spin, then relaxed each glass's atoms and volume at 0 K. Springs kept the hot anions from pairing. So fast a quench leaves more disorder than a real glass has, and the composition may really crystallise or unmix.", "cells": 6, "density": {"method": "The volume that VASP's r²SCAN+rVV10 gave after the learned potential's quench.", "known_error": "It was 4% from the measured density (root mean square) in 45 oxide glasses and dense films.", "g_per_cm3": 4.61}, "thermal_conductivity": {"method": "Calculated by the harmonic theory of Allen and Feldman, in r²SCAN+rVV10 without spin, by our plane-wave PAW DFT code. That relaxed each cell's atoms again at its volume, to 0.003 eV/Å, and found its force constants by perturbation theory, at 500 eV and Γ. They were interpolated to 4×4×4 wavevectors, with the long-ranged forces of the Born charges. A mode's diffusivity sums its couplings to the others by the heat flux, and we gave that sum's delta function a Gaussian's standard deviation of 1.2 to 1.3 meV, which is four spacings of the lower half of the modes. The modes have Bose–Einstein statistics, and the structure is frozen at every temperature. Anharmonicity, the long free paths of sound waves, any electrons' heat and a film's interfaces are left out.", "known_error": "It usually reads low, and it failed its check on films. For about 55 bulk oxide glasses at room temperature, it gave a median 0.8 of the measured value, and 0.65 to 1.1 for eight in ten. About a quarter of those were measured as diffusivities, which we multiplied by our own heat capacities. For 19 oxide and nitride films the median was 0.8 too, but that range was 0.5 to 1.6, and it predicted the changes between one laboratory's films no better than assuming none. In–Zn and In–Ga–Zn oxides read 0.45 to 0.75, and no oxide of Hf or Zr could be checked. Other temperatures are nearly unchecked, and the cold values can be much lower still, as Si₃N₄'s was at 100 K.", "numerical_tests": "In tests on three to fourteen oxide cells each, other k-points, a higher cutoff or HSE06 moved the value at 300 K by under 2%. Twice the atoms moved Al₂O₃'s by 2%, and SiO₂'s by −1 ± 8%. VASP's force constants, with our own sum, agreed within 3% in two cells.", "at_300_k_w_per_m_k": 0.916, "its_standard_error_over_the_cells": 0.02, "by_cell_at_300_k_w_per_m_k": {"1": 0.907, "2": 0.851, "3": 0.933, "4": 0.984, "5": 0.867, "6": 0.956}, "thermal_diffusivity_at_300_k_mm2_per_s": 0.404, "by_temperature_w_per_m_k": {"100 K": 0.417, "150 K": 0.605, "200 K": 0.744, "250 K": 0.844, "300 K": 0.916, "400 K": 1.01, "500 K": 1.06, "600 K": 1.09}}, "minimum_thermal_conductivity": {"method": "Cahill and Pohl's formula, for comparison, with the speeds of sound from Voigt's averages of VASP's r²SCAN+rVV10 elastic constants. For those a learned potential proposed how the ions follow a strain.", "known_error": "For about 75 oxides and nitrides, the value at 300 K was a median 1.0 times the measured one, and 0.7 to 1.6 for eight in ten. Such cells' Young's moduli average about a fifth under the measured ones, so the speeds are probably a tenth low.", "longitudinal_and_transverse_speeds_km_per_s": [5.84, 3.02], "at_300_k_w_per_m_k": 1.0, "at_high_temperature_w_per_m_k": 1.2}, "thermodynamics": {"method": "Our harmonic sums over the same r²SCAN+rVV10 modes of our DFT code, at constant volume.", "known_error": "They weren't checked against measurements. They leave out anharmonicity, expansion, the glass transition and the configurational entropy.", "heat_capacity_j_per_g_k": {"100 K": 0.192, "150 K": 0.293, "200 K": 0.377, "250 K": 0.442, "300 K": 0.492, "400 K": 0.56, "500 K": 0.6, "600 K": 0.625}, "vibrational_entropy_at_300_k_j_per_k_and_mole_of_atoms": 18.0, "zero_point_energy_mev_per_atom": 76.7}, "vibrations": {"method": "Our sums over the same harmonic r²SCAN+rVV10 modes and Allen–Feldman diffusivities of our DFT code, with the cells pooled. A participation ratio is 1 where all atoms share a mode's energy equally.", "known_error": "They weren't checked against measurements. In four cells of various glasses, VASP's wavenumbers agreed within about 5 cm⁻¹ (root mean square). So small a cell describes the lowest band poorly, and overstates a localised mode's participation ratio.", "columns": ["per cent of the modes", "their mean diffusivity in mm²/s", "per cent of the conductivity at 300 K", "their mean participation ratio at Γ", "per cent of the infrared intensity at Γ, by the Born charges of every cell"], "by_wavenumber_per_cm": {"0 to 50": [1.4, 0.924, 4.6, 0.12, 0.3], "50 to 100": [6.8, 0.507, 11.8, 0.16, 1.5], "100 to 150": [8.0, 0.451, 12.2, 0.25, 3.5], "150 to 200": [7.6, 0.418, 10.5, 0.4, 4.7], "200 to 250": [7.6, 0.424, 10.2, 0.46, 5.3], "250 to 300": [7.6, 0.428, 9.7, 0.45, 4.9], "300 to 350": [7.5, 0.425, 9.1, 0.44, 6.0], "350 to 400": [7.0, 0.441, 8.3, 0.45, 6.4], "400 to 450": [6.2, 0.412, 6.4, 0.42, 7.2], "450 to 500": [5.4, 0.371, 4.6, 0.4, 5.5], "500 to 550": [4.4, 0.294, 2.8, 0.34, 5.0], "550 to 600": [4.4, 0.258, 2.2, 0.3, 5.4], "600 to 650": [4.5, 0.257, 2.0, 0.29, 8.3], "650 to 700": [4.6, 0.23, 1.6, 0.26, 8.4], "700 to 750": [4.6, 0.21, 1.3, 0.22, 8.5], "750 to 800": [4.4, 0.212, 1.1, 0.2, 7.6], "800 to 850": [3.3, 0.199, 0.7, 0.15, 4.9], "850 to 900": [2.8, 0.167, 0.4, 0.1, 4.0], "900 to 950": [1.6, 0.163, 0.2, 0.08, 2.3], "950 to 1000": [0.2, 0.069, 0.0, 0.02, 0.3]}}, "dielectric_response": {"method": "Perturbation theory in r²SCAN+rVV10 by our DFT code, on a shifted 2×2×2 mesh, with the ions' part from the harmonic modes at Γ. One soft mode can dominate that part in a cell, so these are medians over every cell.", "known_error": "These weren't themselves checked against measurements. In 356 oxide cells both constants were a median 2% above those of a method in VASP, whose static constant erred by about 25% against measured oxides. That one was 1.6 to 1.8 times too high for five of nine films with much La or Zr, and only 0.4 to 0.6 of the four highest measured constants, those of Nb₂O₅, SrTa₂O₆, LaLuO₃ and a bismuth borate.", "electronic_dielectric_constant": 3.41, "static_dielectric_constant": 16.5, "mean_born_charges_e": {"Al": 2.72, "La": 3.99, "O": -2.1}}, "run_times": ["r²SCAN+rVV10 relaxation, perturbation theory with a field and Allen–Feldman sums in our DFT code, 6 runs (100 atoms): 385 to 658 s each on 16 vCPUs (AMD EPYC)."]}